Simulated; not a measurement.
{"formula": "In4GeS3", "space_group": "I4/mmm", "property": "lattice thermal conductivity", "of": {"temperature_K": 300}, "method": {"name": "the phonons' Boltzmann equation with three-phonon, four-phonon and isotope scattering but none by electrons, and wave-like tunnelling between branches, on forces from r²SCAN", "program": "The DFT code, phono3py 4.13 and FourPhonon 1.3, with our own scripts for the force constants", "known_error": "In our test on six metals, against the lattice's part in published calculations that have the electrons' scattering, three came within 15% and three were about 2 to 4 times too high, and four carbides and nitrides that we checked for their high values were 4 to 9 times too high."}, "notes": ["The crystal is taken as perfectly ordered, and any mixing of its elements on one kind of site, as in a solid solution, would usually lower the conductivity, and greatly if their masses differ widely.", "The conductivity is a mean over directions, for the perfect lattice as it is at 0 K, whether or not that survives to this temperature.", "The force constants were fitted to the forces in 90 randomly displaced supercells, without the long-range forces of Born charges, which need a gap.", "In r²SCAN the crystal has no gap, or one of under 0.1 eV. Heat that electrons carry, which is most of a good metal's, is left out, and so is their scattering of phonons. In our test, InAs, InSb and black phosphorus, whose calculated gaps are under 0.1 eV, came within 13% of their measured conductivities. Cu, TiC and θ-TaN came within 15% of the lattice's part in published calculations that have that scattering, but W was 4 times as high. Al was about 2 to 3.5 times as high as published even without it. TiN, HfN, TaC and NbC, which were checked for their high values, were 4 to 9 times as high as published lattice parts.", "The strongest bonds set the cubic forces' share, which says little of a loosely held atom.", "The carriers' medians are weighted by the heat that each mode carries, and that of the free path needn't be the product of the other two. These medians follow whichever modes still carry the heat, so more scattering can raise them.", "Branches are counted from the lowest at each wavevector.", "The phonons' mesh has 1,210 wavevectors, and a listed mode's share of the heat is that of all its equivalent wavevectors together. The modes nearest Γ also stand for the longer waves that the mesh misses, so their shares, and those of the lowest frequencies, depend on the mesh. The four-phonon rates are sampled at random, so the lifetime and share of a mode that is scattered mostly that way can be far off.", "Tunnelling between branches is in the conductivity, and is left out of the shares of the heat and of the medians.", "An element's sites are numbered in the order in which the structure lists them.", "The heat capacity and the diffusivity too are the vibrations' alone.", "The supercells' electrons are smeared by 0.2 eV, which weakens any anomaly that comes from the Fermi surface.", "Wavevectors q are in the reciprocal axes of the conventional cell."], "caution": "Some of these results are doubtful; see the notes after them.", "values": {"conductivity_W_per_m_K": 1.8, "conductivity_by_axis_W_per_m_K": {"a": 1.9, "b": 1.9, "c": 1.5}, "isotopically_pure_conductivity_W_per_m_K": 1.8, "conductivity_in_100_nm_grains_W_per_m_K": 1.4, "conductivity_by_axis_within_one_100_nm_grain_W_per_m_K": {"a": 1.5, "b": 1.5, "c": 1.1}, "frequency_below_which_heat_is_carried_in_100_nm_grains_cm-1": {"50%": 64, "90%": 142}, "percent_of_heat_by_the_lowest_three_branches_in_100_nm_grains": 48, "lattice_thermal_diffusivity_mm2_per_s": 0.98, "isochoric_heat_capacity_MJ_per_m3_K": 1.81, "heat_carriers": {"median_free_path_nm": 7.3, "median_speed_km_per_s": 2.1, "median_lifetime_ps": 3.6, "percent_of_heat_capacity_that_carries_half_the_heat": 1.5}, "frequency_below_which_heat_is_carried_cm-1": {"50%": 46, "90%": 129}, "percent_of_heat_by_frequency_cm-1": {"0 to 20": 24, "20 to 40": 20, "40 to 60": 16, "60 to 80": 10, "80 to 100": 12, "100 to 120": 7, "120 to 140": 4, "140 to 160": 3, "160 to 180": 3, "over 180": 2}, "percent_of_heat_by_branch": {"1": 29, "2": 17, "3": 14, "4": 3, "5": 2, "6": 2, "7 to 24": 33}, "modes_that_carry_the_most_heat": [{"branch": 1, "at": "q = (1/11, 0, 0)", "equivalent_wavevectors": 4, "frequency_cm-1": 12, "speed_km_per_s": 2.2, "lifetime_ps": 130, "percent_of_heat": 5.7}, {"branch": 1, "at": "q = (1/11, 0, 1/5)", "equivalent_wavevectors": 8, "frequency_cm-1": 18, "speed_km_per_s": 2.1, "lifetime_ps": 67, "percent_of_heat": 5.0}, {"branch": 2, "at": "q = (1/11, 0, 0)", "equivalent_wavevectors": 4, "frequency_cm-1": 12, "speed_km_per_s": 2.2, "lifetime_ps": 97, "percent_of_heat": 4.2}, {"branch": 2, "at": "q = (0, 0, 1/5)", "equivalent_wavevectors": 2, "frequency_cm-1": 14, "speed_km_per_s": 2.2, "lifetime_ps": 120, "percent_of_heat": 2.8}, {"branch": 1, "at": "q = (0, 0, 1/5)", "equivalent_wavevectors": 2, "frequency_cm-1": 14, "speed_km_per_s": 2.2, "lifetime_ps": 120, "percent_of_heat": 2.8}, {"branch": 1, "at": "q = (1/11, 1/11, 0)", "equivalent_wavevectors": 4, "frequency_cm-1": 18, "speed_km_per_s": 2.2, "lifetime_ps": 64, "percent_of_heat": 2.4}, {"branch": 3, "at": "q = (1/11, 0, 1/5)", "equivalent_wavevectors": 8, "frequency_cm-1": 34, "speed_km_per_s": 4.1, "lifetime_ps": 8.4, "percent_of_heat": 2.3}, {"branch": 3, "at": "q = (1/11, 1/11, 1/5)", "equivalent_wavevectors": 8, "frequency_cm-1": 41, "speed_km_per_s": 4.0, "lifetime_ps": 9.9, "percent_of_heat": 2.3}], "heat_capacity_weighted_anharmonic_linewidth_percent_of_frequency": 6.9, "cubic_forces_at_classical_thermal_displacements_percent_of_harmonic": 24, "four_phonon_percent_of_heat_carrying_phonons_scattering": 19, "tunnelling_percent_of_conductivity": 13}, "structure": {"cell": {"a": 5.624, "c": 11.201}, "sites": [["In", "4c", 0, 0.5, 0], ["In", "4e", 0, 0, 0.2476], ["Ge", "2a", 0, 0, 0], ["S", "2b", 0, 0, 0.5], ["S", "4d", 0, 0.5, 0.25]], "relaxed_in": "r²SCAN", "starting_structure": "a calculated one from the Alexandria database"}, "ground_state": {"method": "r²SCAN", "program": "dft", "energy_above_hull_meV_per_atom": 102, "magnetic_order": "none"}, "notes_on_the_results": {"notes": ["The conductivity would be 22% higher without four-phonon scattering, and unchanged in the relaxation-time approximation.", "Our own correction for the longest sound waves, which phono3py's mesh samples poorly, gives 11% of the conductivity.", "The grains' walls are taken to scatter every phonon. The conductivity in grains includes 0.23 W/(m K) of tunnelling, which was calculated again with the walls' scattering added to the modes' widths. The values by axis within one grain include tunnelling.", "Tunnelling isn't calculated again for the mean values without four-phonon scattering and with one isotope of each element, but is held at 0.23 W/(m K).", "By the fitted force constants, the lowest optical mode at Γ is 53 cm⁻¹, moving the atoms mostly perpendicular to c, with 85% of its kinetic energy on In (54% on In2 and 31% on In1) and 14% on Ge; and the lowest mode of the waves that double the cell, at the zone-boundary point q = (0, 0, 1), is 45 cm⁻¹, moving the atoms mostly perpendicular to c, with 79% of its kinetic energy on In (76% on In1) and 17% on Ge. A mode can be low because its atoms are heavy, so these shares needn't show which atom is held most loosely.", "At 300 K its phonons are strongly damped. Heat then also shifts their frequencies, which is left out, and can change the value by a third or more.", "A separate calculation of its harmonic spectrum, by frozen waves, found no imaginary mode at its own wavevectors."]}, "run_times": {"this_property": ["Drawing of randomly displaced supercells: 1 s on 4 vCPUs (Intel Xeon).", "r²SCAN single point, 94 runs: from 11 s (24 atoms, 32 k-points) to 55 s (40 atoms, 72 k-points) on 16 vCPUs (AMD EPYC), summing to 57 min.", "phono3py and FourPhonon, phonon Boltzmann transport with three-phonon scattering and randomly sampled four-phonon processes, after a fit of force constants to given forces (8 atoms, 1,210 three-phonon q-points): 2.7 min on 16 vCPUs (AMD EPYC).", "Together these used 16 vCPU-hours."]}}